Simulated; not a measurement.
{"formula": "MgNiIn", "space_group": "Pnma", "property": "optical response and colour of a metal", "method": {"name": "r²SCAN", "program": "dft", "known_error": "In our tests on 21 metals, its reflectance near 633 nm missed the measured one by 4 percentage points in the median, but by 19 to 28 in copper, TiN and AuAl₂, and in an earlier test by 38 in VN."}, "notes": ["The spectrum is that of independent particles, without local fields or spin–orbit coupling. The free electrons' damping isn't calculated, but taken as 0.1 eV. The transitions between bands are smeared by 0.1 eV, and their lifetimes, which would smooth peaks and dips, are left out.", "A reflectance is a flat surface's at normal incidence, and the colour is that of its mirror reflection in daylight. They and ε are means over polarisations. The film is free-standing and has that mean ε, and the sunlight is AM1.5G. The sphere is far smaller than the wavelength, and a value for a range is a mean over photon energy. The dip is the lowest clear local minimum from 390 to 750 nm, and its place is only rough.", "The lowest plasmon is taken as the first energy at which ε₁ rises through zero with an ε₂ under 2, or under 5 if that zero is sharp. The strongest peak of energy loss can lie far higher. Over 8 eV ε₁ often grazes zero, so the plasmon can be many eV wide, and another zero could have counted. Its energy hasn't been tested against measurement."], "structure": {"cell": {"a": 8.451, "b": 4.336, "c": 6.156}, "sites": [["Mg", "4c", 0.1191, 0.25, 0.2269], ["Ni", "4c", 0.3926, 0.25, 0.9861], ["In", "4c", 0.152, 0.25, 0.7249]], "relaxed_in": "r²SCAN", "starting_structure": "a calculated one from the Open Quantum Materials Database"}, "values": {"unscreened_plasma_energy_of_free_electrons_eV": 4.45, "least_unscreened_plasma_energy_over_polarisations_eV": 3.77, "polarisation_of_plasmon_and_onset": "along b", "lowest_plasmon_eV": 12.4, "interband_onset_eV": null, "reflectance_percent": {"450 nm": 44, "550 nm": 50, "633 nm": 60, "650 nm": 61}, "permittivity_at_633_nm": {"ε1": -6.8, "ε2": 13}, "dip_in_reflectance": {"wavelength_nm": 420, "reflectance_percent": 42}, "interband_ε2": {"0.5 eV": 68, "0.75 eV": 44, "1 eV": 32, "1.25 eV": 25, "1.5 eV": 24, "2 eV": 13, "3 eV": 11, "5 eV": 4.7}, "plasmonic_quality_−ε1/ε2_at_633_nm": 0.51, "colour_CIELAB": {"L*": 77, "a*": 5, "b*": 8, "C*": 10}, "sunlight_absorbed_by_an_opaque_piece_percent": 39, "daylight_through_a_10_nm_film_percent": 35, "width_of_hyperbolic_range_eV": 0.0, "absorption_of_a_small_sphere_in_water_um2_per_um3": {"400 to 700 nm": 21, "700 to 1350 nm": 5.4}, "mean_interband_ε2_from_800_to_2500_nm": 36}, "ground_state": {"method": "r²SCAN", "program": "dft", "energy_above_hull_meV_per_atom": 31, "magnetic_order": "none"}, "notes_on_the_results": {"notes": ["The free electrons' plasma energy is 4.45 eV (4.1 along a, 5.3 along b and 3.8 along c). The plasmon is given for light polarised along b, where the crystal conducts best. That polarisation's ε₁ first rises through zero at 2.80 eV, but with an ε₂ of 9.8 that is too damped to count as a plasmon. The lowest zero that is sharp, or has little loss, is the plasmon at 12.40 eV.", "Up to 8 eV, the mean ε₂ of the transitions between bands has a local peak of 15 at 3.3 eV. For light polarised along b, the ε₂ of the transitions between bands is already over 1 at 0.3 eV, the lowest energy that is looked at, so no onset is given. A clear window, in which it stays under 1 just above the plasmon, is looked for only where the plasmon lies under 5 eV.", "At 633 nm, depending on the polarisation, it reflects 59% along a, 60% along b and 61% along c, a contrast of 2 points.", "Between 0.5 and 5 eV, a small sphere of it in water absorbs with its most prominent peak at 2.80 eV, where its cross-section for each volume is 25 μm² per μm³ and ε is 0.02 + 9.8i for the polarisation that absorbs most. By 5 eV that cross-section has risen further, to 113. The sphere's plasmon needs ε₁ near −3.5 and a small ε₂.", "From 2.49 eV to 3.38 eV, ε₁ is negative for one polarisation and positive for another, and that is the widest of several such stretches. But to count as hyperbolic it has to be larger in size than ε₂ in both, and no such range is 0.05 eV wide. Within that stretch it comes nearest at 2.76 eV, where ε is −3.0 + 13i along a, −0.23 + 9.9i along b and 2.1 + 9.0i along c.", "The remaining notes are on the crystal's structure and ground state.", "The crystal lies 31 meV per atom above another structure of this formula, one from Alexandria in space group Fddd."]}, "run_times": {"this_property": ["r²SCAN single point with independent-particle optics (12 atoms, 280 k-points, 140-point k-mesh for the optics, 170 bands, k·p interpolation between the k-points): 3.9 min on 4 vCPUs (Intel Xeon)."]}}